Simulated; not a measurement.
{"formula": "NaMo3O4(PO4)3", "space_group": "P-1", "property": "Bader charges", "method": {"name": "r²SCAN+U (U = 2.7 eV on Mo), with Bader's analysis of the density", "program": "our DFT code", "known_error": "In our tests on over 100 crystals, our DFT code's and VASP's mean charges of an element differed by 0.01 e in the median, and by about 0.3 e at most, in perchlorates, where our DFT code's match a calculation with all the electrons."}, "notes": ["Sites are numbered by element in the order of the structure's list, and are given only where an element's atoms differ by 0.05 e or more.", "A Bader charge is not an oxidation state: in a salt it's usually smaller, and in an alloy it also counts how the atoms share the space.", "Our own script averages the atoms' charges, and gives any maximum of the density on a bond between two like atoms of a non-metal or metalloid to those atoms.", "The remaining notes are on the crystal's structure and ground state.", "The gap in r²SCAN+U may be too narrow, but a U on Mo or W can also open a gap in a crystal that is really a metal.", "r²SCAN+U can choose the wrong magnetic order, or give one to a crystal that really has none.", "A U can give moments to a compound with one d electron that really has none, as it does the metal SrVO₃, and VO₂, whose ions really pair."], "values": {"mean_charges_e": {"Na": 0.91, "Mo": 2.75, "P": 3.9, "O": -1.3}, "charges_of_unlike_sites_e": {"Mo1": 2.71, "Mo2": 2.71, "Mo3": 2.84, "O1": -1.48, "O2": -1.45, "O3": -0.8, "O4": -1.45, "O5": -1.46, "O6": -1.48, "O7": -1.48, "O8": -1.45, "O9": -1.52, "O10": -0.82, "O11": -1.45, "O12": -1.45, "O13": -0.93, "O14": -1.47, "O15": -0.73, "O16": -1.44}, "mean_basin_volumes_Å3": {"Na": 8.8, "Mo": 10.0, "P": 2.7, "O": 15.7}}, "structure": {"cell": {"a": 6.421, "b": 7.596, "c": 12.842, "alpha": 79.6, "beta": 78.93, "gamma": 82.52}, "sites": [["Na", "2i", 0.0909, 0.3117, 0.3252], ["Mo", "2i", 0.0863, 0.2536, 0.8375], ["Mo", "2i", 0.2966, 0.7871, 0.4613], ["Mo", "2i", 0.4372, 0.7956, 0.8542], ["P", "2i", 0.0769, 0.1613, 0.1021], ["P", "2i", 0.1892, 0.1484, 0.5795], ["P", "2i", 0.4399, 0.5141, 0.6839], ["O", "2i", 0.0197, 0.248, 0.5138], ["O", "2i", 0.0811, 0.9603, 0.101], ["O", "2i", 0.1029, 0.5773, 0.1806], ["O", "2i", 0.1226, 0.2656, 0.9885], ["O", "2i", 0.1372, 0.7648, 0.835], ["O", "2i", 0.1209, 0.1739, 0.6964], ["O", "2i", 0.2116, 0.9455, 0.5797], ["O", "2i", 0.2497, 0.1933, 0.1641], ["O", "2i", 0.2789, 0.5912, 0.6105], ["O", "2i", 0.2935, 0.9669, 0.3645], ["O", "2i", 0.3418, 0.3891, 0.7837], ["O", "2i", 0.3584, 0.5821, 0.3756], ["O", "2i", 0.3602, 0.0206, 0.8576], ["O", "2i", 0.3957, 0.231, 0.5264], ["O", "2i", 0.4037, 0.6901, 0.9809], ["O", "2i", 0.4791, 0.332, 0.2726]], "relaxed_in": "r²SCAN+U (U = 2.7 eV on Mo)", "starting_structure": "a measured one from the Crystallography Open Database"}, "ground_state": {"method": "r²SCAN+U", "program": "our DFT code", "energy_above_hull_meV_per_atom": 3, "magnetic_order": "ferrimagnetic"}, "notes_on_the_results": {"notes": ["The remaining notes are on the crystal's structure and ground state.", "Its opposed Mo moments are equal, as in an antiferromagnet, and it counts as ferrimagnetic only because no symmetry relates their sites."]}, "run_times": {"this_property": ["Our DFT code, r²SCAN+U single point with Bader charges (46 atoms, 96 k-points, spin-polarised): 4.0 min on 16 vCPUs (AMD EPYC)."]}}